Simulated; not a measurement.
{"formula": "V3Si", "space_group": "Pm-3n", "property": "barrier to an atom's migration", "of": {"atom": "V", "mechanism": "interstitial", "path": "the easiest"}, "method": {"name": "r²SCAN in a supercell, on paths from nudged elastic bands in the learned potential PET-OMat", "program": "The DFT code, with UPET 0.3.1 and ASE 3.30 for the paths", "known_error": "For self-interstitials in our tests, plain r²SCAN was within 0.06 eV of the measured barrier in four pure metals, and 0.8 eV above it in platinum."}, "notes": ["The barrier is the least energy, above the lowest form of one isolated interstitial, at which the hops that were found join into an endless path. The energy to make the interstitial, its binding to other defects, and zero-point motion are left out.", "The supercell has 64 atoms and repeats every 9.4 Å, with the crystal's lattice held. The interstitial is neutral, since the crystal is a metal.", "The potential's own figures, the hops' lengths and the size corrections come from structures that the learned potential PET-OMat relaxed and DFT didn't. The potential was trained on PBE.", "Each energy has its own size correction, for the strain between the defect and its periodic copies, which the potential finds in a cell of 256 atoms.", "PET-OMat takes no spins as input, and learned mostly from parallel ones.", "The search follows a limited number of forms and hops, and can miss a lower path.", "Fixed settings of the search for hops, unless a run says otherwise: BFGS relaxes the defect's forms to 0.015 eV/Å or for 150 steps, whichever comes first. Each hop is first relaxed halfway along, in up to 5 of the roomiest ways past the atoms in between. Only hops that may bear on a barrier, and a few more, get a band, by one of those ways. Another way gets one only if its middle lies below that band's top, so a lower way can be missed. A band starts with 5 to 9 images between its ends, and has springs of 1 eV/Å² and the improved tangent. FIRE moves it to 0.3 eV/Å or for 25 steps, and then, with its top image climbing and looser limits for the others, to 0.04 eV/Å or for 80 steps. A band that passes a resting place is split there. A top image that hasn't settled is then moved on its own, by BFGS. A hop is given up if its ends relax to other places, if over 0.12 eV/Å is left on its top image, or if an atom jumps over 2.2 Å between images. In a larger cell BFGS relaxes each form and saddle to 0.01 eV/Å or for 110 steps, with a saddle kept from moving along its unstable mode, or along its band if none is found. It counts as lost there if its fastest atom's distance to one of its 4 nearest neighbours changes by over 0.3 Å. Any band still running 120 minutes into the search is stopped, and so is any relaxation at 180 minutes.", "Fixed settings of the denser bands in PET-OMat: up to 12 hops that still have no saddle, and may decide the easiest path or the barrier that was asked for, get such bands from two starts, and keep the lower. Those have 7 to 35 images between their ends, whatever number the run has set, and springs of 5 eV/Å². FIRE moves them whole for up to 250 steps, and only then do their top images climb, by BFGS. They are given up 220 minutes into the search, and in this potential the search's other two limits on time are 180 minutes longer than usual.", "Fixed settings of DFT's correction of a hop: it takes up to 10 quasi-Newton steps, which start from the potential's force constants and move no atom over 0.2 Å. They end once the next is predicted to change the energy by under 0.02 eV, or 0.06 after the last that is allowed, and that change is added. A saddle whose first forces reach 0.15 eV/Å (rms) is also tested by a step off it, if any step is left."], "caution": "Some of these results are doubtful; see the notes after them.", "values": {"barrier_eV": 0.05, "path_crosses_the_crystal": "in all three directions", "hops_calculated_in_DFT": [{"between": "form B and form A", "length_Å": 0.98, "direction": "along ⟨110⟩", "saddle_above_the_lowest_form_eV": 0.05}], "energy_above_the_lowest_form_eV": {"form B": 0.0, "form A": 0.05}, "neighbours_of_the_atom_that_moves_farthest": {"at_the_limiting_saddle": "3 V at 2.07 to 2.39 Å and 2 Si at 2.42 Å", "nearest_other_atom_there": "V at 2.45 Å"}, "size_correction_in_the_barrier_eV": 0.0, "by_the_learned_potential_alone": {"barrier_eV": 0.06, "energies_along_the_limiting_hop_without_size_correction_eV": [0.04, 0.07, 0.07, 0.05, 0.02, 0.0, 0.0], "limiting_hop_bows_by_Å": 0.0}}, "structure": {"cell": {"a": 4.677}, "sites": [["V", "6c", 0.25, 0, 0.5], ["Si", "2a", 0, 0, 0]], "relaxed_in": "r²SCAN", "starting_structure": "a measured one from the Crystallography Open Database"}, "ground_state": {"method": "r²SCAN", "program": "dft", "energy_above_hull_meV_per_atom": 0, "magnetic_order": "ferromagnetic", "kind_of_order_is_decided_in_this_method": false}, "notes_on_the_results": {"notes": ["As the potential relaxes it, without DFT, the interstitial can rest in several forms. Form A is at (0.21, 0.21, 0.21), with 3 V at 2.20 Å and 2 Si at 2.23 to 2.46 Å. Form B, which is 0.03 eV higher, is a pair of V atoms 1.98 Å apart, in place of one on a site of V.", "The potential's figures are counted from its own lowest form, which it puts 0.03 eV below the one that is lowest in r²SCAN.", "As the potential relaxes it, form A has equivalent places 0.7 Å apart, which the search counts as one. No saddle was sought for the step between them, so if the path needs that step, the barrier may be higher.", "The interstitial and the saddle were both started with a spin, and ended with none.", "On the potential's interstitial and saddle, r²SCAN found forces of 0.13 eV/Å (rms). Relaxing them in r²SCAN moved atoms by up to 0.15 Å. That took 1 step for the interstitial and 1 step for the saddle.", "In the supercell the potential has 0.07 eV for the saddle that limits its own easiest path, and on the same structures, with no atom moved, a second potential, MACE-MPA-0, has 0.08 eV.", "The remaining notes are on the crystal's structure and ground state.", "The magnetic order is undecided, since the lowest states are too close to rank with confidence. DFT often gives a metal weak moments that the real one lacks, so this one's may not be real."]}, "run_times": {"this_property": ["The learned potential PET-OMat, relaxations and nudged elastic bands for an interstitial's hops, then single points of the smaller cell in MACE-MPA-0 (65 atoms, at least 1 path, minima and saddles relaxed again with 257 atoms): 57 s on 16 vCPUs (Intel Xeon).", "The learned potential PET-OMat, finite-difference Hessian to precondition DFT's steps, 3 runs (65 atoms): 30 to 34 s each on 4 vCPUs (Intel Xeon), summing to 97 s.", "r²SCAN single point, 8 runs (65 atoms, 5×5×5 k-mesh, spin-polarised): 5.8 to 6.7 min each on 16 vCPUs (AMD EPYC), summing to 51 min.", "r²SCAN single point, 4 runs (65 atoms, 5×5×5 k-mesh, spin-polarised): 6.2 to 8.4 min each on 32 vCPUs (AMD EPYC), summing to 30 min.", "Together these used 30 vCPU-hours."]}}